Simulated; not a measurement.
{"formula": "CoSn2", "space_group": "Fm-3m", "property": "plasma frequency and Fermi velocity", "method": {"name": "r²SCAN", "program": "The DFT code and BoltzTraP2 26.3.1", "known_error": "In our tests on 28 metals, its plasma frequencies missed the measured ones by 13% in the median and were mostly too high, most of all in the magnets Fe and FeSn, at 1.7 and 2.6 times the measured."}, "notes": ["BoltzTraP2 interpolated the bands from 120 irreducible k-points. The sums over the Fermi surface are at 300 K, without spin–orbit coupling. The plasma frequency is Drude's, unscreened. All electrons are taken to have one mean free path λ, which isn't calculated. Correlations that make electrons heavier are left out.", "The remaining notes are on the crystal's structure and ground state.", "r²SCAN puts the magnetic metals Cr, Fe and Co too low in energy beside many of their compounds, so one that has been made can seem unstable, most of all where that element is among its competing phases. r²SCAN puts grey tin, the reference for Sn, about 0.1 eV per atom too far below white tin, the metal (against the real difference in Mehl et al., arXiv:2010.07168). So a metal's formation energy can be about 0.1 eV too high for each Sn atom, as our fit to measured intermetallics also finds, with a wide scatter. That changes its energy above the hull only where elemental Sn is a competing phase."], "values": {"plasma_frequency_eV": 5.38, "rms_fermi_velocity_1e5_m_per_s": 6.07, "resistivity_times_mean_free_path_1e-16_ohm_m2": 10.8}, "structure": {"cell": {"a": 6.141}, "sites": [["Co", "4a", 0, 0, 0], ["Sn", "8c", 0.25, 0.25, 0.25]], "relaxed_in": "r²SCAN", "starting_structure": "a calculated one from the Alexandria database"}, "ground_state": {"method": "r²SCAN", "program": "dft", "energy_above_hull_meV_per_atom": 58, "magnetic_order": "none"}, "notes_on_the_results": {"notes": ["On their own k-mesh, these sums have 0.58 states per eV and atom at the Fermi level."]}, "run_times": {"this_property": ["r²SCAN single point with band energies, 3 runs (3 atoms, 9×9×9 k-mesh): from 6 s (bands at 56 k-points) to 7 s (bands at 120 k-points) on 4 vCPUs (AMD EPYC), summing to 19 s.", "BoltzTraP2, band interpolation and Boltzmann transport, 2 runs (3 atoms): 9 s (3 bands, 56 irreducible k-points) and 9 s (4 bands, 120 irreducible k-points) on 4 vCPUs (AMD EPYC).", "Together these used 2.5 vCPU-minutes."]}}